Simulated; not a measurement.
{"formula": "SrMn3O6", "space_group": "Cc", "property": "band gap and magnetic moments under pressure", "method": {"name": "r²SCAN+U (U = 1.7 eV on Mn), from cells of slightly less and more volume with the shape and atoms relaxed, at 0 K", "program": "dft", "known_error": "In our tests of r²SCAN on nine mostly stiff crystals without moments, the gap's dE/d ln V was on average 1.0 eV from the measured one and its dE/dP 7 meV per GPa, though a soft crystal's error per GPa can be many times that, and those tests say nothing of a magnet's slopes."}, "notes": ["The remaining notes are on the crystal's structure and ground state.", "In our tests on oxides, the gap in r²SCAN with a U missed measured ones by 0.5 eV on average, and was about as often too wide as too narrow.", "r²SCAN+U can choose the wrong magnetic order, or give one to a crystal that really has none.", "With a U, an order of the d orbitals can distort a crystal far more than it really does."], "caution": "Some of these results are doubtful; see the notes after them.", "structure": {"cell": {"a": 7.335, "b": 13.495, "c": 4.934, "beta": 92.43}, "sites": [["Sr", "4a", 0, 0.2165, 0], ["Mn", "4a", 0.0076, 0.4098, 0.5474], ["Mn", "4a", 0.1869, 0.0574, 0.4195], ["Mn", "4a", 0.3255, 0.437, 0.9597], ["O", "4a", 0.0196, 0.1535, 0.5234], ["O", "4a", 0.0278, 0.0345, 0.1028], ["O", "4a", 0.189, 0.343, 0.7619], ["O", "4a", 0.1885, 0.4543, 0.3089], ["O", "4a", 0.3194, 0.1531, 0.2428], ["O", "4a", 0.3318, 0.0445, 0.7536]], "relaxed_in": "r²SCAN+U (U = 1.7 eV on Mn)", "starting_structure": "a calculated one from the Alexandria database"}, "values": {"gap_slope_with_pressure_meV_per_GPa": -0.3, "gap_slope_with_log_volume_eV": 0.03, "least_direct_gap_slope_with_log_volume_eV": 0.35, "log_moment_slope_with_log_volume": 0.15, "hydrostatic_bulk_modulus_GPa": 95.8}, "ground_state": {"method": "r²SCAN+U", "program": "dft", "energy_above_hull_meV_per_atom": 77, "band_gap_eV": 1.07, "magnetic_order": "ferromagnetic", "kind_of_order_is_decided_in_this_method": false}, "notes_on_the_results": {"notes": ["With 2% less and more volume (steps of 0.02 in ln V), and the shape and atoms relaxed, in the same magnetic order, the pressure changes by +1.99 and −1.84 GPa, which is a bulk modulus of 95.8 GPa. Each 1% of volume changes a by 0.21%, b by 0.67% and c by 0.12%, and the angles too.", "The r²SCAN+U gap changes by 0 meV when squeezed and by +1 meV when stretched, so dE/d ln V is 0.03 eV and dE/dP is −0.3 meV per GPa.", "The least direct gap changes by −6 meV when squeezed and by +7 meV when stretched, so its dE/d ln V is 0.35 eV and its dE/dP is −3.6 meV per GPa.", "The integral of the spin density's size, which is 1.16 μB per atom, changes by −0.29% when squeezed and by +0.30% when stretched, so d ln m/d ln V is 0.15. The net moment doesn't change.", "A slope of under 1 eV in the volume is within the method's error, so even its sign is unsure.", "The remaining notes are on the crystal's structure and ground state.", "The crystal's relaxation began in space group Cmc2_1 with 20 atoms in the primitive cell, and didn't keep that symmetry.", "The gap depends on the magnetic order: on the k-points of the final runs in r²SCAN+U, an order with opposed spins at +4.4 meV per Mn has a gap about 0.4 eV wider than the given order's."]}, "run_times": {"this_property": ["r²SCAN+U relaxation in a fixed cell, 9 runs (20 atoms, 160 k-points, spin-polarised): from 72 s (2 steps) to 4.8 min (7 steps) on 16 vCPUs, summing to 27 min.", "r²SCAN+U single point with band energies, 3 runs (20 atoms, 160 k-points, bands at 71 k-points, spin-polarised): 54 to 81 s each on 16 vCPUs, summing to 3.2 min.", "Together these used 7.9 vCPU-hours."]}}